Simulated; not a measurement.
{"title": "Selective deposition: Ru(tmm)(CO)₃ [tricarbonyl(trimethylenemethane)ruthenium] on a layer of the inhibitor triazole [1,2,4-triazole] on bare TiN(100)", "layer": {"each_molecule_binds_by": "triazole → C₂H₂N₃* + ½ H₂", "molecules_in_the_full_cell": 10, "molecules_per_nm2": 5.6, "note": "The layer is taken as given here, whether or not it would form and last at a process's temperature."}, "notation": "A star marks what is bound to the surface, and an inhibitor's group is written as its formula in square brackets.", "series": [{"series": "Selective deposition: Ru(tmm)(CO)₃ [tricarbonyl(trimethylenemethane)ruthenium] on a layer of triazole [1,2,4-triazole] on each surface", "what_changes": "the surface"}, {"series": "Selective deposition: each precursor on a layer of triazole [1,2,4-triazole] on bare TiN(100)", "what_changes": "the precursor"}, {"series": "Selective deposition: Ru(tmm)(CO)₃ [tricarbonyl(trimethylenemethane)ruthenium] on a layer of each inhibitor on bare TiN(100)", "what_changes": "the inhibitor"}], "method": {"slab": "The slab was cut from the bulk crystal, with 4 atomic layers. The lowest 2 are held at the bulk's places. Its pattern was then repeated in a wider cell. Learned potentials proposed the layer's packing. For this record DFT relaxed all but the 80 held atoms of the slab's 230 (Ti₈₀C₂₀H₂₀N₁₁₀), in a periodic cell of 13.36 by 13.36 Å at 90° (1.78 nm²) that is 30 Å high. Those atoms and that height are the full layer's.", "dft": "Plane-wave PAW DFT, with a cutoff of 540 eV (around which the plane waves fade out), a 2×2 mesh of k-points shifted from Γ by 0.5 and 0.5 of a step, Gaussian smearing of 0.2 eV and a dipole correction. Each gas is one molecule in a box, at the same cutoff. Structures were converged on r²SCAN+rVV10's own forces, to 0.05 eV/Å, or at worst 0.1, unless a doubt says otherwise, by our optimiser, in which a learned potential only chooses the next point. Each energy is then a single point with a search for lower electronic states, magnetic ones included. The values in optB88-vdW and rev-vdW-DF2 are such single points on r²SCAN+rVV10's structures, and not those methods' own minima or saddles.", "search": "The structures were proposed by the potential PET-MAD (PET-MAD-S 1.6, learned from r²SCAN without spin), with D3(BJ) added. For binding, the whole precursor was dropped on the layer from up to 22 starts, and the lowest were briefly annealed with the layer. A reaction's own start counts as bound too, unless the potential's way in to it has a hump that would hinder it. A lower start behind such a hump is noted, or listed as a reaction if it binds by over 1.8 eV. Each search's energies count from the lowest, in DFT, of a few forms of the layer alone, among them any lower one that it had itself made. These reactions were searched, unless a note says otherwise: the sort that is fastest on the clean face and up to two others, at the roomiest places that the layer leaves, and the likeliest of a few sorts of attack on the inhibitor. For each, the precursor was lowered into the layer from up to 22 starts, held with its bonds half made, and annealed. The lowest structures were climbed to saddles, or scanned along those bonds. Where the top was low, the precursor was also drawn back out by stages, to look for a higher point on its way in. DFT then converged the best path's top and its products, but didn't follow the path between them. A saddle has a negative curvature in DFT along the reacting bonds, and may have soft unstable motions besides. Where none was reached, the top is a structure that springs held, without the springs' energy, which can lie above or below the true saddle. Where the way in has a top too, the values are for the one whose free energy at 500 K is estimated to be higher, and each rate takes whichever is higher by its own method and temperature. A second learned potential also annealed some of the best structures, and its structure is used where DFT found that clearly lower. A lower pose or path, or another reaction altogether, may exist.", "warnings": "The optimiser's points go through the program's interface for dynamics, which can warn of a trajectory's energy whenever the search jumps to an unrelated structure. A real change of electronic state at a given structure shows against its single point, and is then listed as a doubt.", "states": "All of these are r²SCAN+rVV10's, unless a key names another method. An atom's number is its place in the cell, and a bonded neighbour is any atom within about 1.3 times the sum of the covalent radii, which at a saddle can be a mere contact. Energies count from the surface before the step, with any arriving gas far away. Atoms' moments are Hirshfeld's. The dipole is the whole cell's, and is positive where its positive end is on top. The room above a site is the mean distance to the inhibitors' nearest heavy atom from points 1.5, 3 and 4.5 Å above it, each counted up to 6 Å. Positions are those of the precursor and the atoms that hold it, with the vacuum along +z.", "rates": "Rates are by transition-state theory, from each named method's energies on r²SCAN+rVV10's structures, with a value for each temperature. The spread is the range of the methods' logarithms. rev-vdW-DF2 and optB88-vdW are close kin, so their agreement shows little. Gases are ideal, with their translation, rigid rotation, symmetry number and spin. Estimated vibrations come from a rule of ours, which turns a gas's rigid motions into soft vibrations and is fitted to calculated ones, so their prefactors are only typical ones. On 919 calculated states, most of them outside that fit, it misses the free energy's thermal part by 12% on average (about 13-fold in a rate at 280 °C), and by far more with bulky ligands, so it's shifted to match a like calculated state where there is one. For a bulky precursor that is bonded or reacting on an insulator's layer, that shift instead comes from fits of ours to how tightly its structure is held, made on about 4,000 calculated states. With each face left out in turn, they miss those states' thermal part by 5% on average (about threefold in a rate at 250 °C). They're less sure in the most crowded states, and at a top that is no saddle. On a conductor's layer the same fits are used, and are less sure, since they were made on insulators. They're corrected there by half of their mean miss on the clean face, for that precursor or else for others. Every site is taken to cover 0.2 nm², to match the calculated one, to ignore its neighbours and to trap each molecule that strikes it while it's empty. Desorption follows from that by detailed balance. “At once” marks a constant over kT/h, about 10¹³ s⁻¹, where this theory fails and no spread is given. A reaction's rate is how fast an unreacted site is converted for good, if that were its only reaction. A product can fall back until its by-product leaves, or until a further step uses it up, which is assumed to take a second. Only the time that a site spends unreacted is counted, so a rate can exceed that step's. The rate includes the wait for a molecule, so it can't exceed the collisions, and methods that all reach that limit may still differ on the barrier. Tunnelling, other conformers and a weakly bound molecule's free gliding are left out, so the spread isn't the whole error. These are single steps on an ideal face, and not rates of growth."}, "known_errors": ["This method's transition states missed our check against measurements: r²SCAN+rVV10 put 18 of 19, mostly of small molecules on silicon and metals, lower against the gas than experiments do, and was off by 0.38 eV on average (76% of their mean size, or 3.7 decades in a rate at 250 °C), and rev-vdW-DF2 by 0.30 eV (59%). A second check judged r²SCAN+rVV10's mean errors by pass marks that we fixed beforehand. Its measurements are mostly of small molecules, and its desorptions mostly of weakly bound ones, near 200 K. The 55 free-energy barriers to desorption from metals were 22% off, mostly too high, which passes, but is no better than guessing one value for all (rev-vdW-DF2 was 30% off, mostly too low, and misses). Without Au and Ag r²SCAN+rVV10's error is 32%, which would miss. The 31 on bare oxides and graphite were 18% off, which passes (rev-vdW-DF2 was 29% off, and misses). The 20 prefactors of desorption were 1.5 decades off, mostly too high, which only just passes, but is no better than guessing one value for all. The 16 free-energy barriers to a first reaction on metals were 26% off, mostly too low, which misses (rev-vdW-DF2 was 26% off, mostly too low, and misses). The 14 free-energy barriers to a layer's decomposition on metals were 51% off, mostly too high, which misses, and is no better than guessing one value for all (rev-vdW-DF2 was 50% off, and misses). The worst was four times too high, in a perfect layer that left its fragments no free site, and 3 more layers gave no value. The 10 chances that a precursor reacts at a collision were 4.2 decades off, too high in 8, which misses, and is no better than guessing one value for all (rev-vdW-DF2 was 4.0 decades off, too high in 8, and misses). About half of those references are our estimates from the dose that saturates a face, whereas the calculation is for its best site. The 12 chances that H₂ or CH₄ reacts at a collision with a metal were 1.6 decades off, too high in 12, which passes (rev-vdW-DF2 was 1.0 decades off, too high in 10, and passes). The 43 full layers' densities were 27% off, which misses. On metals the outcome was right for 42 of 43 molecules that react on heating, and 18 of 27 that leave whole, which misses. Another 5 of its slowest cases hadn't ended. No rate was checked for a precursor of Mo, Ru or Hf, on a native oxide, or for any precursor on a layer.", "The layer is one packing in a small periodic cell, on an ideal slab, and a missing molecule repeats in every cell. A real layer has a range of gaps, and boundaries and dirt, and can spread aside to make room. A co-reactant can also change it, as by hydrolysing a silane's remaining ligands. So these numbers don't say whether a real film grows. No barrier in a layer has been checked against a measurement.", "Forty cases on layers were searched again, from another seed and with twice the effort. In r²SCAN+rVV10, 76 bound states moved by 0.06 eV on average (5% of the binding), and three were lower by 0.2 to 0.9 eV. 126 reactions' tops moved by 0.15 eV (13% of their mean distance from the gas's level): 12 were lower by 0.2 to 1.3 eV, and 14 higher by 0.2 to 1.0. So the fastest rate at 250 °C moved over a hundredfold on 17 of 75 faces. Both searches share their potentials and their rules for sites, and can miss the same path.", "Outside the rates, energies are electronic ones, extrapolated to no smearing, with no zero-point, thermal or entropy terms and no spin–orbit coupling. They hold for this slab and coverage, and the slab's size wasn't varied for this case.", "These are calculated steps on ideal slabs, and no forecast of whether or where a film grows, even where the methods agree. A rule that we built on such steps called 22 of 50 published cases of selective deposition rightly (44%), where always saying “no selectivity” gets 25."], "on_the_full_layer": {"the_layer_alone": {"room_above_the_roomiest_site_Å": 2.6, "work_function_eV": 6.15, "dipole_e_Å": -3.63}, "binding": {"value": {"quantity": "adsorption energy of the whole precursor, which is negative where it binds", "eV": {"r²SCAN+rVV10": -0.65, "optB88-vdW": -0.74, "rev-vdW-DF2": -0.54}, "agreement": "The slab's 3 methods with dispersion agree on the sign, and span 0.20 eV, or 31% of r²SCAN+rVV10's value."}, "held_by": "no bond or hydrogen bond, going by distances", "shortest_distances_Å": {"its H to an inhibitor's N": 2.52}, "height_of_its_Ru_above_the_undisturbed_layer's_highest_heavy_atom_Å": 3.2, "bader_charge_of_the_bound_molecule_e": 0.0}, "reactions": [{"sort": "scission of its Ru–CO bond", "equation": "Ru(tmm)(CO)₃ → Ru(tmm)(CO)₂* + CO*"}, {"sort": "an attack at a lone pair of the inhibitor's N", "equation": "[C₂H₂N₃]* + Ru(tmm)(CO)₃ → [C₂H₂N₃]Ru(tmm)(CO)₂* + CO", "outcome": "DFT converged a saddle, which in the learned potential leads from the whole precursor to the products. On the way in between the inhibitors, the potential found no hump that lay above both its own top of the reaction and a level 1.1 eV under the gas.", "doubts": ["Some of these results are doubtful; see the notes after them."], "values": [{"quantity": "energy of the saddle, from the layer and the gas apart", "eV": {"r²SCAN+rVV10": 0.66, "optB88-vdW": 0.41, "rev-vdW-DF2": 0.69}, "agreement": "The slab's 3 methods with dispersion agree on the sign, and span 0.28 eV, or 42% of r²SCAN+rVV10's value."}, {"quantity": "barrier, from the bound precursor to the saddle", "eV": {"r²SCAN+rVV10": 1.31, "optB88-vdW": 1.15, "rev-vdW-DF2": 1.24}, "agreement": "The slab's 3 methods with dispersion span 0.16 eV, or 12% of r²SCAN+rVV10's value."}, {"quantity": "reaction energy with all the products on the surface, from the layer and the gas apart", "eV": {"r²SCAN+rVV10": 0.17, "optB88-vdW": -0.08, "rev-vdW-DF2": 0.2}, "agreement": "The slab's 3 methods with dispersion disagree on the sign, and span 0.28 eV, or 165% of r²SCAN+rVV10's value."}, {"quantity": "reaction energy with its last product in the gas, from the layer and the gas apart", "eV": {"r²SCAN+rVV10": 0.44, "optB88-vdW": 0.23, "rev-vdW-DF2": 0.45}, "agreement": "The slab's 3 methods with dispersion agree on the sign, and span 0.22 eV, or 50% of r²SCAN+rVV10's value."}], "states": [{"state": "the reaction's top", "energy_eV": 0.66, "lengths_Å": {"Ru231–N176": 2.2, "Ru231–C242": 2.57}, "height_of_its_Ru_above_the_undisturbed_layer's_highest_heavy_atom_Å": 2.1, "bonded_neighbours_Å": {"N176": "C177 1.34, C175 1.34, Ru231 2.20", "Ru231": "C246 1.82, C244 1.91, C233 2.16, C235 2.17, C234 2.26, N176 2.20", "C242": "O243 1.13"}, "bader_charges_e": {"N176": -1.26, "Ru231": 0.97, "C242": 1.12}, "moments_muB": {"cell": 0.67, "N176": 0.01, "Ru231": 0.08, "C242": 0.06}, "work_function_eV": 4.95, "dipole_e_Å": -2.45}, {"state": "the products on the surface", "energy_eV": 0.17, "lengths_Å": {"Ru231–N176": 2.16, "Ru231–C242": 5.87}, "height_of_its_Ru_above_the_undisturbed_layer's_highest_heavy_atom_Å": 2.1, "bonded_neighbours_Å": {"N176": "C177 1.34, C175 1.34, Ru231 2.16", "Ru231": "C246 1.88, C244 1.90, C233 2.07, C235 2.18, C232 2.25, C234 2.26, N176 2.16", "C242": "O243 1.12"}, "bader_charges_e": {"N176": -1.24, "Ru231": 0.93, "C242": 1.19}, "work_function_eV": 5.98, "dipole_e_Å": -3.46}, {"state": "the surface without what leaves", "energy_eV": 0.44, "lengths_Å": {"Ru231–N176": 2.16}, "height_of_its_Ru_above_the_undisturbed_layer's_highest_heavy_atom_Å": 2.1, "bonded_neighbours_Å": {"N176": "C175 1.34, C177 1.34, Ru231 2.16", "Ru231": "C246 1.88, C244 1.90, C233 2.07, C235 2.18, C232 2.25, C234 2.26, N176 2.16"}, "bader_charges_e": {"N176": -1.24, "Ru231": 0.94}, "work_function_eV": 5.98, "dipole_e_Å": -3.46}], "positions_Å": {"the reaction's top": "C175 -3.88 0.78 15.71; N176 -3.43 -0.21 16.50; C177 -2.92 -1.10 15.64; Ru231 -3.34 -0.05 18.69; C232 -5.06 -1.78 19.97; C233 -4.99 -0.39 20.06; C234 -5.54 0.41 19.01; C235 -3.89 0.20 20.78; H236 -4.55 -2.41 20.69; H237 -5.72 -2.26 19.26; H238 -5.68 1.48 19.17; H239 -6.26 -0.05 18.34; H240 -3.95 1.24 21.06; H241 -3.36 -0.43 21.49; C242 -2.93 -2.57 18.41; O243 -2.52 -3.47 18.97; C244 -1.47 -0.27 18.99; O245 -0.36 -0.32 19.25; C246 -3.10 1.75 18.53; O247 -3.00 2.89 18.42"}, "notes_on_the_results": {"doubts": ["The single point of the reaction's top lies 0.09 eV below the run that made its structure, so the two are probably in different electronic states."]}}], "not_searched": ["The clean face's reaction Ru(tmm)(CO)₃ → C₇H₅O₃Ru* + H*, by C–H scission, with the H going to the face's N wasn't searched here.", "The clean face's reaction Ru(tmm)(CO)₃ → RuC₇H₆O₃*, with new covalent bonds wasn't searched here."], "rates": {"celsius": [150, 250, 350], "gas_pressure_Pa": 10, "log10_collisions_with_a_site_per_second": [4.2, 4.2, 4.1], "the_whole_molecule": {"vibrations": "estimated", "entropy_of_adsorption_J_per_mol_K_at_250_C_and_1_bar": -184, "desorption": {"log10_prefactor_per_second_at_250_C": 17.6, "arrhenius_activation_energy_eV_at_250_C": {"r²SCAN+rVV10": 0.54, "optB88-vdW": 0.63}, "log10_rate_constant_per_second": {"r²SCAN+rVV10": [11.1, 12.4, "at once"], "rev-vdW-DF2": [12.4, "at once", "at once"], "optB88-vdW": [10.0, 11.5, 12.4], "spread": [2.4, null, null]}}, "log10_share_of_sites_taken_if_it_did_not_react": {"r²SCAN+rVV10": [-6.9, -8.2, -9.1], "rev-vdW-DF2": [-8.2, -9.3, -9.9], "optB88-vdW": [-5.8, -7.3, -8.3], "spread": [2.4, 2.0, 1.6]}}, "reactions": [{"equation": "Ru(tmm)(CO)₃ → Ru(tmm)(CO)₂* + CO*"}, {"equation": "[C₂H₂N₃]* + Ru(tmm)(CO)₃ → [C₂H₂N₃]Ru(tmm)(CO)₂* + CO, where the inhibitor's group is in square brackets", "vibrations": "estimated", "over_its_transition_state_from_the_bound_molecule": {"log10_prefactor_per_second_at_250_C": 12.7, "arrhenius_activation_energy_eV_at_250_C": {"r²SCAN+rVV10": 1.26, "rev-vdW-DF2": 1.18, "optB88-vdW": 1.1}, "log10_rate_constant_per_second": {"r²SCAN+rVV10": [-2.2, 0.6, 2.6], "rev-vdW-DF2": [-1.3, 1.4, 3.2], "optB88-vdW": [-0.3, 2.2, 3.9], "spread": [1.9, 1.6, 1.3]}}, "log10_reverse_rate_constant_per_second": {"r²SCAN+rVV10": [6.3, 7.4, 8.1], "rev-vdW-DF2": [6.3, 7.4, 8.1], "optB88-vdW": [6.3, 7.4, 8.1], "spread": [0.0, 0.0, 0.0]}, "desorption_of_its_by_product": {"log10_rate_constant_per_second": {"r²SCAN+rVV10": [12.9, "at once", "at once"], "rev-vdW-DF2": ["at once", "at once", "at once"], "optB88-vdW": [12.4, 12.9, "at once"]}}, "log10_chance_that_a_colliding_molecule_reacts_before_it_leaves": {"r²SCAN+rVV10": [-13.3, -11.7, -10.6], "rev-vdW-DF2": [-13.7, -12.1, -10.9], "optB88-vdW": [-10.4, -9.3, -8.6], "spread": [3.3, 2.8, 2.3]}, "log10_rate_per_site_per_second_if_it_were_the_only_reaction": {"r²SCAN+rVV10": [-9.1, -7.6, -6.5], "rev-vdW-DF2": [-9.5, -7.9, -6.7], "optB88-vdW": [-6.1, -5.1, -4.4], "spread": [3.4, 2.8, 2.3]}}]}}, "on_the_layer_with_one_molecule_missing": {"the_layer_alone": {"room_above_the_roomiest_site_Å": 2.7, "work_function_eV": 5.98, "dipole_e_Å": -3.45}, "binding": {"value": {"quantity": "adsorption energy of the whole precursor, which is negative where it binds", "eV": {"r²SCAN+rVV10": -0.97, "optB88-vdW": -1.02, "rev-vdW-DF2": -0.72}, "agreement": "The slab's 3 methods with dispersion agree on the sign, and span 0.30 eV, or 31% of r²SCAN+rVV10's value."}, "held_by": "no bond or hydrogen bond, going by distances", "shortest_distances_Å": {"its O to the face's Ti": 2.63}, "height_of_its_Ru_above_the_undisturbed_layer's_highest_heavy_atom_Å": 1.3, "bader_charge_of_the_bound_molecule_e": 0.01}, "reactions": [{"sort": "scission of its Ru–CO bond", "equation": "Ru(tmm)(CO)₃ → Ru(tmm)(CO)₂* + CO*", "outcome": "DFT converged a saddle.", "doubts": ["Its way in between the inhibitors wasn't followed all the way from the gas, and may have a higher point.", "Some of these results are doubtful; see the notes after them."], "values": [{"quantity": "energy of the saddle, from the layer and the gas apart", "eV": {"r²SCAN+rVV10": 1.01, "optB88-vdW": 0.82, "rev-vdW-DF2": 1.16}, "agreement": "The slab's 3 methods with dispersion agree on the sign, and span 0.34 eV, or 34% of r²SCAN+rVV10's value."}, {"quantity": "barrier, from the bound precursor to the saddle", "eV": {"r²SCAN+rVV10": 1.98, "optB88-vdW": 1.84, "rev-vdW-DF2": 1.87}, "agreement": "The slab's 3 methods with dispersion span 0.14 eV, or 7% of r²SCAN+rVV10's value."}, {"quantity": "that top less the same reaction's on the clean face, each from its own reactants apart, in its own cell and at its own best site, which needn't be the same one", "eV": {"r²SCAN+rVV10": 1.78, "optB88-vdW": 1.39, "rev-vdW-DF2": 1.46}, "agreement": "The slab's 3 methods with dispersion agree on the sign, and span 0.39 eV, or 22% of r²SCAN+rVV10's value."}, {"quantity": "reaction energy with all the products on the surface, from the layer and the gas apart", "eV": {"r²SCAN+rVV10": -0.39, "optB88-vdW": -0.55, "rev-vdW-DF2": -0.26}, "agreement": "The slab's 3 methods with dispersion agree on the sign, and span 0.29 eV, or 74% of r²SCAN+rVV10's value."}], "notes": ["optB88-vdW's values are less sure, since the program warned of the reaction's top and the products on the surface (density in vacuum).", "rev-vdW-DF2's values are less sure, since the program warned of the reaction's top and the products on the surface (density in vacuum)."], "states": [{"state": "the reaction's top", "energy_eV": 1.01, "lengths_Å": {"Ru224–C235": 2.58, "C235–Ti130": 3.49}, "height_of_its_Ru_above_the_undisturbed_layer's_highest_heavy_atom_Å": 1.6, "bonded_neighbours_Å": {"Ti130": "N110 2.03, N153 2.08, N148 2.08, N160 2.10, N154 2.11, O236 2.47", "Ru224": "C237 1.88, C239 1.89, C226 2.08, C228 2.15, C227 2.28, C225 2.29", "C235": "O236 1.15"}, "bader_charges_e": {"Ti130": 1.93, "Ru224": 0.87, "C235": 1.06}, "work_function_eV": 5.5, "dipole_e_Å": -2.98}, {"state": "the products on the surface", "energy_eV": -0.39, "lengths_Å": {"Ru224–C235": 4.68, "C235–Ti130": 3.6}, "height_of_its_Ru_above_the_undisturbed_layer's_highest_heavy_atom_Å": 2.0, "bonded_neighbours_Å": {"Ti130": "N110 1.97, N148 2.08, N153 2.08, N154 2.09, N160 2.12", "Ru224": "C237 1.88, C239 1.89, C226 2.07, C228 2.19, C225 2.25, C227 2.25, N190 2.14", "C235": "O236 1.13, Ti129 2.18"}, "bader_charges_e": {"Ti130": 1.89, "Ru224": 0.93, "C235": 1.01}, "work_function_eV": 5.99, "dipole_e_Å": -3.48}], "notes_on_the_results": {"doubts": ["Its saddle wasn't followed down to the reactants and the products.", "The program warned of the electronic state or energy of the reaction's top (density in vacuum).", "The program warned of the electronic state or energy of the products on the surface (density in vacuum)."]}}, {"sort": "an attack at a lone pair of the inhibitor's N", "equation": "[C₂H₂N₃]* + Ru(tmm)(CO)₃ → [C₂H₂N₃]Ru(tmm)(CO)₂* + CO", "outcome": "DFT converged a saddle, which in the learned potential leads from the whole precursor to the products. On the way in between the inhibitors, the potential found no hump that lay above both its own top of the reaction and a level 1.1 eV under the gas.", "doubts": ["Some of these results are doubtful; see the notes after them."], "values": [{"quantity": "energy of the saddle, from the layer and the gas apart", "eV": {"r²SCAN+rVV10": 0.76, "optB88-vdW": 0.51, "rev-vdW-DF2": 0.79}, "agreement": "The slab's 3 methods with dispersion agree on the sign, and span 0.28 eV, or 37% of r²SCAN+rVV10's value."}, {"quantity": "barrier, from the bound precursor to the saddle", "eV": {"r²SCAN+rVV10": 1.74, "optB88-vdW": 1.53, "rev-vdW-DF2": 1.5}, "agreement": "The slab's 3 methods with dispersion span 0.24 eV, or 14% of r²SCAN+rVV10's value."}, {"quantity": "reaction energy with all the products on the surface, from the layer and the gas apart", "eV": {"r²SCAN+rVV10": 0.28, "optB88-vdW": 0.04, "rev-vdW-DF2": 0.31}, "agreement": "The slab's 3 methods with dispersion agree on the sign, and span 0.27 eV, or 96% of r²SCAN+rVV10's value."}, {"quantity": "reaction energy with its last product in the gas, from the layer and the gas apart", "eV": {"r²SCAN+rVV10": 0.46, "optB88-vdW": 0.26, "rev-vdW-DF2": 0.47}, "agreement": "The slab's 3 methods with dispersion agree on the sign, and span 0.21 eV, or 46% of r²SCAN+rVV10's value."}], "notes": ["optB88-vdW's values are less sure, since the program warned of the reaction's top, the products on the surface and the surface without what leaves (density in vacuum).", "rev-vdW-DF2's values are less sure, since the program warned of the reaction's top, the products on the surface and the surface without what leaves (density in vacuum)."], "states": [{"state": "the reaction's top", "energy_eV": 0.76, "lengths_Å": {"Ru224–N176": 2.2, "Ru224–C235": 2.51}, "height_of_its_Ru_above_the_undisturbed_layer's_highest_heavy_atom_Å": 2.1, "bonded_neighbours_Å": {"N176": "C177 1.34, C175 1.34, Ru224 2.20", "Ru224": "C239 1.82, C237 1.91, C228 2.17, C226 2.18, C227 2.26, C235 2.51, N176 2.20", "C235": "O236 1.13, Ru224 2.51"}, "bader_charges_e": {"N176": -1.26, "Ru224": 0.97, "C235": 1.11}, "moments_muB": {"cell": 0.63, "N176": 0.01, "Ru224": 0.06, "C235": 0.05}, "work_function_eV": 4.84, "dipole_e_Å": -2.33}, {"state": "the products on the surface", "energy_eV": 0.28, "lengths_Å": {"Ru224–N176": 2.16, "Ru224–C235": 4.89}, "height_of_its_Ru_above_the_undisturbed_layer's_highest_heavy_atom_Å": 2.1, "bonded_neighbours_Å": {"N176": "C175 1.34, C177 1.35, Ru224 2.16", "Ru224": "C239 1.88, C237 1.90, C226 2.07, C228 2.18, C225 2.25, C227 2.26, N176 2.16", "C235": "O236 1.13"}, "bader_charges_e": {"N176": -1.23, "Ru224": 0.93, "C235": 1.21}, "work_function_eV": 5.93, "dipole_e_Å": -3.4}, {"state": "the surface without what leaves", "energy_eV": 0.46, "lengths_Å": {"Ru224–N176": 2.16}, "height_of_its_Ru_above_the_undisturbed_layer's_highest_heavy_atom_Å": 2.1, "bonded_neighbours_Å": {"N176": "C175 1.34, C177 1.35, Ru224 2.16", "Ru224": "C239 1.88, C237 1.90, C226 2.07, C228 2.18, C225 2.25, C227 2.26, N176 2.16"}, "bader_charges_e": {"N176": -1.23, "Ru224": 0.93}, "work_function_eV": 5.93, "dipole_e_Å": -3.41}], "positions_Å": {"the reaction's top": "C175 -3.98 0.90 15.65; N176 -3.57 -0.06 16.50; C177 -3.03 -0.99 15.69; Ru224 -3.54 0.18 18.69; C225 -5.40 -1.40 20.08; C226 -5.23 -0.02 20.06; C227 -5.71 0.75 18.95; C228 -4.10 0.55 20.76; H229 -6.10 -1.88 19.40; H230 -4.93 -2.01 20.84; H231 -5.81 1.82 19.06; H232 -6.45 0.28 18.31; H233 -4.12 1.61 20.98; H234 -3.61 -0.06 21.51; C235 -3.31 -2.31 18.53; O236 -2.88 -3.20 19.09; C237 -1.69 -0.12 19.06; O238 -0.60 -0.22 19.40; C239 -3.21 1.96 18.46; O240 -3.05 3.08 18.29"}, "notes_on_the_results": {"doubts": ["The single point of the reaction's top lies 0.08 eV below the run that made its structure, so the two are probably in different electronic states.", "The program warned of the electronic state or energy of the reaction's top (density in vacuum).", "The program warned of the electronic state or energy of the products on the surface (density in vacuum).", "The program warned of the electronic state or energy of the surface without what leaves (density in vacuum)."]}}], "not_searched": ["The clean face's reaction Ru(tmm)(CO)₃ → C₇H₅O₃Ru* + H*, by C–H scission, with the H going to the face's N wasn't searched here.", "The clean face's reaction Ru(tmm)(CO)₃ → RuC₇H₆O₃*, with new covalent bonds wasn't searched here."], "rates": {"celsius": [150, 250, 350], "gas_pressure_Pa": 10, "log10_collisions_with_a_site_per_second": [4.2, 4.2, 4.1], "the_whole_molecule": {"vibrations": "estimated", "entropy_of_adsorption_J_per_mol_K_at_250_C_and_1_bar": -184, "desorption": {"log10_prefactor_per_second_at_250_C": 17.6, "arrhenius_activation_energy_eV_at_250_C": {"r²SCAN+rVV10": 0.86, "rev-vdW-DF2": 0.6, "optB88-vdW": 0.91}, "log10_rate_constant_per_second": {"r²SCAN+rVV10": [7.3, 9.3, 10.6], "rev-vdW-DF2": [10.3, 11.7, 12.7], "optB88-vdW": [6.7, 8.8, 10.2], "spread": [3.6, 2.9, 2.5]}}, "log10_share_of_sites_taken_if_it_did_not_react": {"r²SCAN+rVV10": [-3.1, -5.1, -6.5], "rev-vdW-DF2": [-6.1, -7.6, -8.5], "optB88-vdW": [-2.5, -4.7, -6.1], "spread": [3.6, 2.9, 2.4]}}, "reactions": [{"equation": "Ru(tmm)(CO)₃ → Ru(tmm)(CO)₂* + CO*", "note": "By r²SCAN+rVV10 at 350 °C its product mostly falls back, so its rate rests on the assumed further step, and would be higher if that is quicker, as when its parts move apart on the metal or one of them desorbs.", "vibrations": "estimated", "over_its_transition_state_from_the_bound_molecule": {"log10_prefactor_per_second_at_250_C": 12.4, "log10_rate_constant_per_second": {"r²SCAN+rVV10": [-10.5, -6.1, -3.2], "rev-vdW-DF2": [-9.3, -5.1, -2.3], "optB88-vdW": [-8.9, -4.8, -2.0], "spread": [1.6, 1.3, 1.2]}}, "log10_rate_per_site_per_second_if_it_were_the_only_reaction": {"r²SCAN+rVV10": [-13.6, -11.3, -10.7], "rev-vdW-DF2": [-15.4, -12.7, -11.7], "optB88-vdW": [-11.4, -9.5, -9.4], "spread": [4.0, 3.2, 2.3]}}, {"equation": "[C₂H₂N₃]* + Ru(tmm)(CO)₃ → [C₂H₂N₃]Ru(tmm)(CO)₂* + CO, where the inhibitor's group is in square brackets", "vibrations": "estimated", "over_its_transition_state_from_the_bound_molecule": {"log10_prefactor_per_second_at_250_C": 12.8, "arrhenius_activation_energy_eV_at_250_C": {"r²SCAN+rVV10": 1.68, "rev-vdW-DF2": 1.45, "optB88-vdW": 1.48}, "log10_rate_constant_per_second": {"r²SCAN+rVV10": [-7.3, -3.4, -0.8], "rev-vdW-DF2": [-4.5, -1.2, 1.1], "optB88-vdW": [-4.8, -1.5, 0.8], "spread": [2.8, 2.2, 1.9]}}, "log10_reverse_rate_constant_per_second": {"r²SCAN+rVV10": [6.4, 7.4, 8.2], "rev-vdW-DF2": [6.5, 7.5, 8.2], "optB88-vdW": [6.5, 7.6, 8.3], "spread": [0.1, 0.2, 0.1]}, "desorption_of_its_by_product": "at once", "log10_chance_that_a_colliding_molecule_reacts_before_it_leaves": {"r²SCAN+rVV10": [-14.6, -12.7, -11.4], "rev-vdW-DF2": [-14.8, -12.9, -11.6], "optB88-vdW": [-11.6, -10.3, -9.4], "spread": [3.2, 2.6, 2.2]}, "log10_rate_per_site_per_second_if_it_were_the_only_reaction": {"r²SCAN+rVV10": [-10.3, -8.5, -7.3], "rev-vdW-DF2": [-10.6, -8.7, -7.4], "optB88-vdW": [-7.3, -6.1, -5.2], "spread": [3.3, 2.6, 2.2]}}]}}, "run_times": ["annealing of the layer with the learned potential PET-MAD and D3(BJ), 2 runs (223 to 230 atoms): 600 to 732 s each on 16 vCPUs (AMD EPYC).", "search for the precursor's poses on the layer with the learned potential PET-MAD and D3(BJ), 2 runs (240 to 247 atoms): 1,053 to 1,220 s each on 16 vCPUs (AMD EPYC).", "search for the precursor's reaction in the layer with the learned potential PET-MAD and D3(BJ), 4 runs (240 to 247 atoms): 1,921 to 4,356 s each on 16 vCPUs (AMD EPYC, Intel Xeon).", "r²SCAN+rVV10 relaxation of a molecule in the DFT code, with the learned potential PET-MAD choosing the steps, 2 runs (2 to 17 atoms): 14 to 42 s each on 8 vCPUs (AMD EPYC).", "r²SCAN+rVV10 single point of a molecule in the DFT code, with a search for lower electronic states, 2 runs (2 to 17 atoms): 18 to 45 s each on 8 vCPUs (AMD EPYC).", "r²SCAN+rVV10 relaxation, with the learned potential PET-MAD choosing the steps, 4 runs (245 to 247 atoms): 237 to 497 s each on 32 vCPUs (AMD EPYC, Intel Xeon).", "anneals by molecular dynamics, and relaxations with a learned potential, and not DFT, 5 runs (240 to 247 atoms): 120 to 232 s each on one shared H100.", "r²SCAN+rVV10 relaxation, with the learned potential PET-MAD choosing the steps, 7 runs (223 to 240 atoms): 100 to 991 s each on 16 vCPUs (AMD EPYC, Intel Xeon).", "r²SCAN+rVV10 single point, with a search for lower electronic states, 9 runs (230 to 247 atoms): 534 to 3,330 s each on 32 vCPUs (AMD EPYC, Intel Xeon).", "r²SCAN+rVV10 held relaxation, with the learned potential PET-MAD choosing the steps (247 atoms): 269 s on 32 vCPUs (Intel Xeon).", "r²SCAN+rVV10 search for a saddle in the DFT code, with the learned potential PET-MAD choosing the steps, 4 runs (240 to 247 atoms): 582 to 2,329 s each on 32 vCPUs (AMD EPYC, Intel Xeon).", "rev-vdW-DF2 single point, with a search for lower electronic states, 7 runs (230 to 247 atoms): 359 to 770 s each on 32 vCPUs (AMD EPYC, Intel Xeon).", "optB88-vdW single point, with a search for lower electronic states, 7 runs (230 to 247 atoms): 342 to 1,852 s each on 32 vCPUs (AMD EPYC, Intel Xeon).", "rev-vdW-DF2 single point of a molecule in the DFT code, with a search for lower electronic states, 2 runs (2 to 17 atoms): 12 to 36 s each on 8 vCPUs (AMD EPYC).", "optB88-vdW single point of a molecule in the DFT code, with a search for lower electronic states, 2 runs (2 to 17 atoms): 10 to 38 s each on 8 vCPUs (AMD EPYC).", "r²SCAN+rVV10 single point, with a search for lower electronic states, 6 runs (223 to 240 atoms): 1,141 to 4,140 s each on 16 vCPUs (AMD EPYC, Intel Xeon).", "r²SCAN+rVV10 search for a saddle in the DFT code, with the learned potential PET-MAD choosing the steps, 3 runs (240 atoms): 1,150 to 4,472 s each on 16 vCPUs (AMD EPYC).", "a run of the DFT code that needed more memory (240 atoms): 977 s on 16 vCPUs (AMD EPYC).", "rev-vdW-DF2 single point, with a search for lower electronic states, 6 runs (223 to 240 atoms): 424 to 1,540 s each on 16 vCPUs (AMD EPYC, Intel Xeon).", "optB88-vdW single point, with a search for lower electronic states, 6 runs (223 to 240 atoms): 837 to 2,544 s each on 16 vCPUs (AMD EPYC, Intel Xeon)."]}